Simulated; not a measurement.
{"property": "formation energy and charge levels of a defect in a 2D semiconductor or insulator", "host": "monolayer arsenene (buckled honeycomb)", "formula": "As", "defect": "an adatom of H", "symbol": "H_ad", "series": ["Adatoms on monolayer arsenene, with what is put in changing", "Monolayers with H as an adatom, with the host changing"], "method": "Plane-wave PAW DFT in our DFT code, on a free-standing monolayer that repeats only in its plane, with no symmetry and no vibrations. r²SCAN+rVV10 made 86 rough relaxations in a cell of 32 sites at one k-point, from different sites, remade bonds, random moves and net spins, and from the lowest neutral shapes among 120 relaxations in the learned potential PET-MAD and in another. r²SCAN+rVV10 relaxed the lowest few at each charge in the main cell of 72 sites at Γ, and HSE06, which has no dispersion here, relaxed the lowest few of those, and each charge's shape at the next. r²SCAN+rVV10 also tried HSE06's lowest. rev-vdW-DF2 relaxed only r²SCAN+rVV10's lowest, or failing that HSE06's. Each of these three functionals has its own lattice, which is held. Forces were brought under 0.025 eV/Å. The charges from −2 to +2 were tried. The screened hybrid is a single point on HSE06's structure. It is r²SCAN with a share of exact exchange that follows the sheet's calculated screening, from 8% at short range to 100% at long range. Spin–orbit coupling is only in the values that name it, which are single points with any moment along the normal. Each listed charge's lowest state in the main cell was tested by our DFT code's search for lower electronic states. A charged cell is corrected to a lone defect by our own form of the dielectric-slab correction (after Komsa and others, Phys. Rev. X 4, 031044), with r²SCAN+rVV10's static polarisabilities and the far atoms' potentials.", "lab_check_and_known_error": "This kind missed its lab check for levels, sites and ionisation energies, and passed it for the type of doping. The levels were measured by tunnelling in Mo and W dichalcogenides on substrates, while these sheets are free, and are themselves uncertain by 0.1 to 0.35 eV. With spin–orbit shifts added, HSE06's one-electron levels missed 21 measured depths by 0.30 eV on average (14% of the gap, against a mark of 10%), mostly by being shallower, and ordered 87% of clearly different pairs rightly. Its charge transition levels missed 12 by 0.29 eV (15%), the screened hybrid's by 0.27 (14%), and both ordered only 55% rightly. HSE06 had the measured type of doping in 24 of 26 cases, and the site, shape or spin in 10 of 14, some of them measured on thicker crystals, and two hosts' ionisation energies missed by 3% on average. Before doubtful measurements were set aside those were 25 of 29, 10 of 15 and, for three hosts, 6%. No formation energy was checked against a measurement. In r²SCAN+rVV10, and mostly in Mo and W dichalcogenides, a cell about twice as large moved formation energies and levels by 0.02 eV on average (under 1% of the mean energy or gap), though a shallow carrier's can move by 0.2. In that functional VASP repeated 49 formation energies to 0.02 eV on average (0.7% of their mean size), and 99 levels to under 0.01 eV (0.3% of the gap). In 59 cases from across this kind, a search with three times the starts found an HSE06 state that was over 0.1 eV lower (4% of a typical gap) at 10 of 195 charges, by up to 0.85 eV, though at none in a Mo or W dichalcogenide.", "definitions": "A defect counts as named while its guests stay near their sites and no other atom leaves its own by most of a bond. Other defects of the same atoms, such as swaps, weren't searched in full. Charge transition levels are thermodynamic, between the lowest shapes and spins found at each charge, and include the weakly screened energy of charging a sheet in vacuum. Of the band gaps, only the screened hybrid's and G₀W₀'s have that energy too, so a level just beyond another method's edge (a negative depth) can be inside a free sheet's gap. The screened hybrid's depths can be a few tenths of an eV too large, as its gap is mostly wider than G₀W₀'s and lacks spin–orbit coupling. A substrate or a dielectric would narrow the gap, and make donors and acceptors shallower. A carrier spreads over the cell if its mean weight on the outer half of the atoms is over 60% of that on all. A charge that is only such a carrier isn't counted, and a method that doesn't hold a charge has no value for its levels. A defect that is positive at mid-gap acts as a donor, and one that is negative as an acceptor, while a neutral one may still be a deep trap. There two charges are given where a level lies within 0.1 eV, and a neutral defect's spread carrier counts as given up. The screening length is 2π times the in-plane polarisability. One-electron levels are Kohn–Sham eigenvalues above that method's valence band, aligned by the far atoms with no charge correction. They're among the ten bands on either side of the last filled one, less those that spread over the cell. Without spin or spin–orbit coupling each holds two electrons. HSE06's solid reservoirs have r²SCAN+rVV10's cells, which are scaled to its own minimum unless they hold layers, chains or molecules. In a limit that is rich in one of the host's elements, the monolayer sets the other's, and no further compound is considered. A method in which the monolayer is unstable against its elements has no such limits. Heights count from the bent sheet, and nearest atoms are in Å from the defect's middle, with z along the normal. Moments are Hirshfeld's. A small v is a vacancy.", "notes": ["At the charge +2, r²SCAN+rVV10 didn't hold a further hole at the defect.", "At the charge -2, r²SCAN+rVV10 didn't hold a further electron at the defect."], "host_values": {"lattice_constants_Å": {"HSE06": [3.566], "r²SCAN+rVV10": [3.562], "rev-vdW-DF2": [3.593]}, "bonds_in_HSE06_Å": {"As–As": [2.47]}, "band_gap_eV": {"HSE06": 2.27, "screened hybrid": 3.08, "r²SCAN+rVV10": 1.92, "rev-vdW-DF2": 1.56, "r²SCAN+rVV10 with spin–orbit coupling": 1.8, "G₀W₀ from r²SCAN, on HSE06's structure": 3.05}, "valence_band_from_the_vacuum_eV": {"HSE06": -5.86, "screened hybrid": -6.29, "r²SCAN+rVV10": -5.67, "rev-vdW-DF2": -5.49, "r²SCAN+rVV10 with spin–orbit coupling": -5.54}, "static_screening_length_in_r²SCAN+rVV10_Å": 25.6}, "formation_energy_when_neutral_eV": {"from H₂ gas": {"HSE06": 1.11, "r²SCAN+rVV10": 1.08, "rev-vdW-DF2": 1.08}}, "energy_released_as_the_free_neutral_atom_joins_the_sheet_eV": {"HSE06": 1.16, "r²SCAN+rVV10": 1.26, "rev-vdW-DF2": 1.35}, "charge_with_the_Fermi_level_at_mid_gap": {"HSE06": "0", "screened hybrid": "0", "r²SCAN+rVV10": "0", "rev-vdW-DF2": "0"}, "charges_stable_within_the_gap": {"HSE06": [1, 0, -1], "screened hybrid": [1, 0, -1]}, "charge_transition_levels": [{"transition": "(+1/0)", "from_the_vacuum_eV": {"HSE06": -4.9, "screened hybrid": -5.02, "r²SCAN+rVV10": -4.99, "rev-vdW-DF2": -5.02, "r²SCAN+rVV10 with spin–orbit coupling": -5.0}, "above_the_valence_band_eV": {"HSE06": 0.96, "screened hybrid": 1.28, "r²SCAN+rVV10": 0.67, "rev-vdW-DF2": 0.47, "r²SCAN+rVV10 with spin–orbit coupling": 0.55}, "below_the_conduction_band_eV": {"HSE06": 1.32, "screened hybrid": 1.81, "r²SCAN+rVV10": 1.25, "rev-vdW-DF2": 1.09, "r²SCAN+rVV10 with spin–orbit coupling": 1.25}}, {"transition": "(0/-1)", "from_the_vacuum_eV": {"HSE06": -4.14, "screened hybrid": -4.15, "r²SCAN+rVV10": -4.16, "rev-vdW-DF2": -4.26, "r²SCAN+rVV10 with spin–orbit coupling": -4.16}, "above_the_valence_band_eV": {"HSE06": 1.72, "screened hybrid": 2.15, "r²SCAN+rVV10": 1.51, "rev-vdW-DF2": 1.23, "r²SCAN+rVV10 with spin–orbit coupling": 1.39}, "below_the_conduction_band_eV": {"HSE06": 0.55, "screened hybrid": 0.94, "r²SCAN+rVV10": 0.41, "rev-vdW-DF2": 0.33, "r²SCAN+rVV10 with spin–orbit coupling": 0.41}}], "agreement_of_the_methods": "HSE06, r²SCAN+rVV10 and rev-vdW-DF2 agree on the sign of the formation energy from the elements, and span 0.03 eV, or 3% of the largest. HSE06, screened hybrid, r²SCAN+rVV10 and rev-vdW-DF2 agree on its charge at mid-gap. From the vacuum, the 4 functionals' (+1/0) levels span 0.12 eV, or 5% of HSE06's gap. From the vacuum, the 4 functionals' (0/-1) levels span 0.12 eV, or 5% of HSE06's gap.", "states": [{"charge": 1, "method": "HSE06", "net_spin_μB": 0, "structure": "One H lies 0.96 Å beyond the sheet's outer plane of atoms, in line with a site of As along the normal, with 1 As at 1.51 Å. The sheet bends by 0.4 Å across the cell.", "Bader_charges_e": ["H -0.17"], "one_electron_levels_in_the_gap_eV": {"HSE06": ["1.86: empty, 97% on As"], "r²SCAN+rVV10 with spin–orbit coupling": ["1.37 (×2): empty"]}, "charge_correction_eV": 0.73, "nearest_atoms": ["H 0.00 0.00 1.29", "As 0.00 0.00 -0.22", "As 0.00 2.28 -1.08", "As -1.97 -1.14 -1.08", "As 1.98 -1.14 -1.08", "As -3.54 0.01 0.43", "As -1.76 -3.08 0.43", "As -1.78 3.06 0.43", "As 1.76 -3.08 0.44", "As 3.55 0.02 0.44", "As 1.79 3.06 0.43"], "next_states_found": [{"higher_by_eV": {"HSE06": 1.05}, "net_spin_μB": 0, "structure": "One H lies 1.31 Å beyond the sheet's outer plane of atoms, leaning from its nearest atom, with 1 As at 1.53 Å. Of the host's atoms, these have drawn apart: As–As from 2.47 to 3.49 Å. The sheet bends by 0.4 Å across the cell."}]}, {"charge": 0, "method": "HSE06", "net_spin_μB": 1, "structure": "One H lies 1.28 Å beyond the sheet's outer plane of atoms, leaning from its nearest atom, with 1 As at 1.54 Å. Of the host's atoms, these have drawn apart: As–As from 2.47 to 3.32 Å. The sheet bends by 0.3 Å across the cell.", "largest_moments_μB": ["As 0.63"], "Bader_charges_e": ["H -0.25"], "one_electron_levels_in_the_gap_eV": {"HSE06": ["1.44: down, empty, 97% on As"], "r²SCAN+rVV10 with spin–orbit coupling": ["0.96: empty"]}, "nearest_atoms": ["H 0.00 0.00 2.21", "As -1.09 -0.63 1.32", "As 2.42 -0.73 0.91", "As 0.58 2.46 0.91", "As -1.23 1.27 -0.25", "As 0.48 -1.70 -0.25", "As 2.30 1.33 -0.46"], "next_states_found": [{"higher_by_eV": {"HSE06": 0.14}, "net_spin_μB": 1, "structure": "One H lies 0.54 Å beyond the sheet's outer plane of atoms, leaning from its nearest atom, with 1 As at 1.53 Å. Of the host's atoms, these have drawn apart: As–As from 2.47 to 3.85 Å. The sheet bends by 0.5 Å across the cell."}, {"higher_by_eV": {"HSE06": 0.19}, "net_spin_μB": 1, "structure": "One As lies 1.29 Å inwards from a site of As, with 1 H at 1.52 Å and 3 As at 2.55 Å. One H lies 0.23 Å outwards from a site of As, with 1 As at 1.52 Å. The sheet bends by 0.6 Å across the cell."}]}, {"charge": -1, "method": "HSE06", "net_spin_μB": 0, "structure": "One H lies 1.21 Å beyond the sheet's outer plane of atoms, leaning from its nearest atom, with 1 As at 1.56 Å. Of the host's atoms, these have drawn apart: As–As from 2.47 to 3.34 Å. The sheet bends by 0.4 Å across the cell.", "Bader_charges_e": ["H -0.29"], "one_electron_levels_in_the_gap_eV": {"HSE06": ["1.07: filled, 98% on As"], "r²SCAN+rVV10 with spin–orbit coupling": ["0.92 (×2): filled"]}, "charge_correction_eV": 0.71, "nearest_atoms": ["H 0.00 0.00 2.14", "As -1.13 -0.65 1.28", "As 2.38 -0.75 0.98", "As 0.54 2.43 0.97", "As 0.47 -1.69 -0.26", "As -1.23 1.24 -0.27", "As 2.29 1.32 -0.36"], "next_states_found": [{"higher_by_eV": {"HSE06": 0.21}, "net_spin_μB": 0, "structure": "One H lies 0.34 Å beyond the sheet's outer plane of atoms, leaning from its nearest atom, with 1 As at 1.53 Å. Of the host's atoms, these have drawn apart: As–As from 2.47 to 3.99 Å. The sheet bends by 0.5 Å across the cell."}]}], "lowest_neutral_shapes_of_the_search": [{"method": "r²SCAN+rVV10, roughly, in the small cell", "above_the_lowest_eV": 0.0, "net_spin_μB": 1, "structure": "One H lies 1.26 Å beyond the sheet's outer plane of atoms, leaning from its nearest atom, with 1 As at 1.54 Å. Of the host's atoms, these have drawn apart: As–As from 2.47 to 3.17 Å. The sheet bends by 0.2 Å across the cell."}, {"method": "r²SCAN+rVV10, roughly, in the small cell", "above_the_lowest_eV": 0.09, "net_spin_μB": 1, "structure": "One H lies 1.19 Å beyond the sheet's outer plane of atoms, leaning from its nearest atom, with 1 As at 1.56 Å. Of the host's atoms, these have drawn apart: As–As from 2.47 to 2.92 Å."}, {"method": "r²SCAN+rVV10, roughly, in the small cell", "above_the_lowest_eV": 0.16, "net_spin_μB": 1, "structure": "One H lies 0.46 Å beyond the sheet's outer plane of atoms, leaning from its nearest atom, with 1 As at 1.53 Å. Of the host's atoms, these have drawn apart: As–As from 2.47 to 3.75 Å. The sheet bends by 0.3 Å across the cell."}, {"method": "r²SCAN+rVV10, roughly, in the small cell", "above_the_lowest_eV": 0.3, "net_spin_μB": 1, "structure": "One H lies 0.67 Å beyond the sheet's outer plane of atoms, in line with a site of As along the normal, with 1 As at 1.53 Å. The sheet bends by 0.4 Å across the cell."}], "run_times": ["r²SCAN+rVV10 single point in our DFT code (32 atoms): 14 s on 4 vCPUs (AMD EPYC).", "r²SCAN+rVV10 rough relaxations of the search, up to eight in turn, in our DFT code, 15 runs (33 atoms): 55 to 1,610 s each on 4 vCPUs (AMD EPYC, Intel Xeon).", "relaxations with a learned potential, and not DFT (33 atoms): 9 s on one shared H100.", "relaxations with the learned potential PET-MAD, and not DFT (33 atoms): 63 s on 16 vCPUs (AMD EPYC).", "r²SCAN+rVV10 single point in our DFT code, 5 runs (72 to 73 atoms): 27 to 59 s each on 16 vCPUs (AMD EPYC, Intel Xeon).", "r²SCAN+rVV10 relaxation in our DFT code, 10 runs (73 atoms): 82 to 460 s each on 16 vCPUs (AMD EPYC, Intel Xeon).", "HSE06 single point in our DFT code (72 atoms): 10 s on one H200.", "HSE06 relaxation in our DFT code, 5 runs (73 atoms): 222 to 572 s each on 16 vCPUs (AMD EPYC, Intel Xeon).", "HSE06 relaxation in our DFT code, 3 runs (73 atoms): 18 to 21 s each on one H200.", "HSE06 search for a lower electronic state in our DFT code, 3 runs (73 atoms): 28 to 37 s each on one H200.", "r²SCAN+rVV10 search for a lower electronic state in our DFT code, 3 runs (73 atoms): 87 to 316 s each on 16 vCPUs (AMD EPYC, Intel Xeon).", "screened hybrid single point in our DFT code (72 atoms): 25 s on one H100.", "screened hybrid single point with a search for a lower electronic state in our DFT code, 3 runs (73 atoms): 37 to 74 s each on one H200.", "rev-vdW-DF2 single point in our DFT code (72 atoms): 40 s on 16 vCPUs (Intel Xeon).", "rev-vdW-DF2 relaxation with a search for a lower electronic state in our DFT code, 3 runs (73 atoms): 68 to 266 s each on 16 vCPUs (AMD EPYC, Intel Xeon).", "r²SCAN+rVV10 spin–orbit single point in our DFT code (72 atoms): 17 s on one H200.", "r²SCAN+rVV10 spin–orbit single point with a search for a lower electronic state in our DFT code, 3 runs (73 atoms): 10 to 23 s each on one H200."]}